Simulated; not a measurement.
{"formula": "YAl6Si18O2N30", "space_group": "P1", "property": "electric field gradients and quadrupole couplings", "method": {"name": "r²SCAN", "program": "dft", "known_error": "In our tests on 74 crystals, none a known magnet or with a U, 83 quadrupole couplings lay typically 10% from the measured ones, but small ones can be far off, and in four salts with nearly degenerate d orbitals Fe's Mössbauer splittings were mostly 1.6 to 3 times too large."}, "notes": ["The gradients are for atoms at rest. Vzz is the tensor's principal value of largest size. A coupling is the size of eQVzz/h, for the isotope's tabulated quadrupole moment Q (Stone, IAEA, INDC(NDS)-0833, 2021). A site's number counts its element's sites in the structure's order.", "The gradients are those of the magnetic state, whose order, uneven filling of the orbitals or slight distortion can give a site a gradient or an asymmetry that the structure's symmetry forbids. Where it makes a site's atoms differ, the largest is given. An NQR line leaves out the hyperfine field of that order, which would split it.", "The remaining notes are on the crystal's structure and ground state.", "r²SCAN can choose the wrong magnetic order, or give one to a crystal that really has none."], "caution": "Some of these results are doubtful; see the notes after them.", "structure": {"cell": {"a": 7.883, "b": 7.881, "c": 11.339, "alpha": 89.58, "beta": 89.95, "gamma": 60.38}, "sites": [["Y", "1a", 0.0011, -0.001, 0.0013], ["Al", "1a", 0.0971, 0.7656, 0.7327], ["Al", "1a", 0.1846, 0.5798, 0.9859], ["Al", "1a", 0.4154, 0.7617, 0.8794], ["Al", "1a", 0.5085, 0.5881, 0.1375], ["Al", "1a", 0.7562, 0.8449, 0.8818], ["Al", "1a", 0.7562, 0.8422, 0.3888], ["Si", "1a", 0.1068, 0.7504, 0.2464], ["Si", "1a", 0.1447, 0.1191, 0.7361], ["Si", "1a", 0.1603, 0.1072, 0.2423], ["Si", "1a", 0.1774, 0.5883, 0.4878], ["Si", "1a", 0.2384, 0.1922, 0.491], ["Si", "1a", 0.2468, 0.1922, 0.9874], ["Si", "1a", 0.4174, 0.7634, 0.3813], ["Si", "1a", 0.5091, 0.5883, 0.6376], ["Si", "1a", 0.5757, 0.9409, 0.6354], ["Si", "1a", 0.5856, 0.2452, 0.9892], ["Si", "1a", 0.5873, 0.2427, 0.4887], ["Si", "1a", 0.5885, 0.9358, 0.135], ["Si", "1a", 0.7467, 0.1626, 0.2396], ["Si", "1a", 0.7498, 0.1645, 0.7322], ["Si", "1a", 0.8352, 0.4171, 0.3845], ["Si", "1a", 0.8429, 0.4227, 0.8842], ["Si", "1a", 0.9208, 0.5147, 0.63], ["Si", "1a", 0.9311, 0.5119, 0.1378], ["O", "1a", 0.3409, 0.6881, 0.0126], ["O", "1a", 0.3581, 0.6689, 0.506], ["N", "1a", 0.0055, 0.0072, 0.2095], ["N", "1a", 0.0162, 0.7559, 0.8837], ["N", "1a", 0.0244, 0.7224, 0.3785], ["N", "1a", 0.0558, 0.6282, 0.6171], ["N", "1a", 0.0648, 0.6309, 0.1332], ["N", "1a", 0.2487, 0.0347, 0.88], ["N", "1a", 0.2785, 0.0199, 0.3787], ["N", "1a", 0.3185, 0.0711, 0.6267], ["N", "1a", 0.3252, 0.0616, 0.1232], ["N", "1a", 0.3372, 0.3452, 0.4615], ["N", "1a", 0.3473, 0.6843, 0.2633], ["N", "1a", 0.3504, 0.3296, 0.9543], ["N", "1a", 0.358, 0.6762, 0.7488], ["N", "1a", 0.6241, 0.3392, 0.62], ["N", "1a", 0.6424, 0.3205, 0.1195], ["N", "1a", 0.6535, 0.0051, 0.5122], ["N", "1a", 0.6594, 0.0076, 0.7537], ["N", "1a", 0.6651, 0.6635, 0.3833], ["N", "1a", 0.6662, -0.0005, 0.2562], ["N", "1a", 0.6676, 0.6829, 0.6333], ["N", "1a", 0.679, 0.0001, 0.0142], ["N", "1a", 0.6771, 0.663, 0.8968], ["N", "1a", 0.6821, 0.6824, 0.1298], ["N", "1a", 0.7181, 0.2786, 0.3743], ["N", "1a", 0.7349, 0.2695, 0.8789], ["N", "1a", 0.9848, 0.3543, 0.2578], ["N", "1a", 0.9808, 0.3705, 0.7569], ["N", "1a", 0.9876, 0.3609, 0.5057], ["N", "1a", 0.9933, 0.0304, 0.7043], ["N", "1a", 0.9963, 0.3568, 0.0104]], "relaxed_in": "r²SCAN", "starting_structure": "a calculated one from the Materials Project"}, "values": {"sites": {"Y": {"Vzz_1e21_V_per_m2": -8.78, "asymmetry": 0.63}, "Al1": {"Vzz_1e21_V_per_m2": -1.01, "asymmetry": 0.26, "Vzz_axis": "at 85° to its shortest bond (to N)", "isotope": "27Al", "quadrupole_coupling_size_MHz": 3.58, "highest_NQR_line_MHz": 1.06}, "Al2": {"Vzz_1e21_V_per_m2": 4.92, "asymmetry": 0.81, "Vzz_axis": "towards a neighbouring O", "isotope": "27Al", "quadrupole_coupling_size_MHz": 17.4, "highest_NQR_line_MHz": 4.76}, "Al3": {"Vzz_1e21_V_per_m2": 3.01, "asymmetry": 0.6, "Vzz_axis": "at 89° to its shortest bond (to N)", "isotope": "27Al", "quadrupole_coupling_size_MHz": 10.7, "highest_NQR_line_MHz": 3.02}, "Al4": {"Vzz_1e21_V_per_m2": 2.86, "asymmetry": 0.61, "Vzz_axis": "towards a neighbouring O", "isotope": "27Al", "quadrupole_coupling_size_MHz": 10.1, "highest_NQR_line_MHz": 2.86}, "Al5": {"Vzz_1e21_V_per_m2": 1.27, "asymmetry": 0.5, "Vzz_axis": "towards a neighbouring N", "isotope": "27Al", "quadrupole_coupling_size_MHz": 4.51, "highest_NQR_line_MHz": 1.3}, "Al6": {"Vzz_1e21_V_per_m2": -1.32, "asymmetry": 0.47, "Vzz_axis": "at 18° to its shortest bond (to N)", "isotope": "27Al", "quadrupole_coupling_size_MHz": 4.67, "highest_NQR_line_MHz": 1.35}, "Si1": {"Vzz_1e21_V_per_m2": 3.11, "asymmetry": 0.2}, "Si2": {"Vzz_1e21_V_per_m2": -2.94, "asymmetry": 0.97}, "Si3": {"Vzz_1e21_V_per_m2": 1.09, "asymmetry": 0.53}, "Si4": {"Vzz_1e21_V_per_m2": 8.94, "asymmetry": 0.15}, "Si5": {"Vzz_1e21_V_per_m2": -1.38, "asymmetry": 0.83}, "Si6": {"Vzz_1e21_V_per_m2": -3.36, "asymmetry": 0.79}, "Si7": {"Vzz_1e21_V_per_m2": 5.17, "asymmetry": 0.46}, "Si8": {"Vzz_1e21_V_per_m2": 7.92, "asymmetry": 0.54}, "Si9": {"Vzz_1e21_V_per_m2": -2.14, "asymmetry": 0.89}, "Si10": {"Vzz_1e21_V_per_m2": -3.29, "asymmetry": 0.28}, "Si11": {"Vzz_1e21_V_per_m2": -1.62, "asymmetry": 0.99}, "Si12": {"Vzz_1e21_V_per_m2": -2.41, "asymmetry": 0.51}, "Si13": {"Vzz_1e21_V_per_m2": 2.29, "asymmetry": 0.31}, "Si14": {"Vzz_1e21_V_per_m2": 3.63, "asymmetry": 0.73}, "Si15": {"Vzz_1e21_V_per_m2": 1.62, "asymmetry": 0.55}, "Si16": {"Vzz_1e21_V_per_m2": -2.2, "asymmetry": 0.57}, "Si17": {"Vzz_1e21_V_per_m2": -2.06, "asymmetry": 0.35}, "Si18": {"Vzz_1e21_V_per_m2": 2.32, "asymmetry": 0.58}, "O1": {"Vzz_1e21_V_per_m2": -2.29, "asymmetry": 0.71, "isotope": "17O", "quadrupole_coupling_size_MHz": 1.42, "highest_NQR_line_MHz": 0.394}, "O2": {"Vzz_1e21_V_per_m2": -9.91, "asymmetry": 0.06, "isotope": "17O", "quadrupole_coupling_size_MHz": 6.14, "highest_NQR_line_MHz": 1.84}, "N1": {"Vzz_1e21_V_per_m2": -3.01, "asymmetry": 0.22, "isotope": "14N", "quadrupole_coupling_size_MHz": 1.49, "highest_NQR_line_MHz": 1.2}, "N2": {"Vzz_1e21_V_per_m2": 0.75, "asymmetry": 0.85, "isotope": "14N", "quadrupole_coupling_size_MHz": 0.369, "highest_NQR_line_MHz": 0.355}, "N3": {"Vzz_1e21_V_per_m2": -2.82, "asymmetry": 0.89, "isotope": "14N", "quadrupole_coupling_size_MHz": 1.39, "highest_NQR_line_MHz": 1.36}, "N4": {"Vzz_1e21_V_per_m2": -3.61, "asymmetry": 0.85, "isotope": "14N", "quadrupole_coupling_size_MHz": 1.78, "highest_NQR_line_MHz": 1.72}, "N5": {"Vzz_1e21_V_per_m2": 3.35, "asymmetry": 0.8, "isotope": "14N", "quadrupole_coupling_size_MHz": 1.65, "highest_NQR_line_MHz": 1.57}, "N6": {"Vzz_1e21_V_per_m2": 2.36, "asymmetry": 0.55, "isotope": "14N", "quadrupole_coupling_size_MHz": 1.17, "highest_NQR_line_MHz": 1.03}, "N7": {"Vzz_1e21_V_per_m2": -5.01, "asymmetry": 0.08, "isotope": "14N", "quadrupole_coupling_size_MHz": 2.48, "highest_NQR_line_MHz": 1.91}, "N8": {"Vzz_1e21_V_per_m2": -4.82, "asymmetry": 0.13, "isotope": "14N", "quadrupole_coupling_size_MHz": 2.38, "highest_NQR_line_MHz": 1.86}, "N9": {"Vzz_1e21_V_per_m2": -4.59, "asymmetry": 0.33, "isotope": "14N", "quadrupole_coupling_size_MHz": 2.27, "highest_NQR_line_MHz": 1.89}, "N10": {"Vzz_1e21_V_per_m2": -4.26, "asymmetry": 0.25, "isotope": "14N", "quadrupole_coupling_size_MHz": 2.1, "highest_NQR_line_MHz": 1.71}, "N11": {"Vzz_1e21_V_per_m2": -2.76, "asymmetry": 0.8, "isotope": "14N", "quadrupole_coupling_size_MHz": 1.37, "highest_NQR_line_MHz": 1.3}, "N12": {"Vzz_1e21_V_per_m2": 3.07, "asymmetry": 0.57, "isotope": "14N", "quadrupole_coupling_size_MHz": 1.52, "highest_NQR_line_MHz": 1.35}, "N13": {"Vzz_1e21_V_per_m2": 1.86, "asymmetry": 0.79, "isotope": "14N", "quadrupole_coupling_size_MHz": 0.919, "highest_NQR_line_MHz": 0.87}, "N14": {"Vzz_1e21_V_per_m2": -5.21, "asymmetry": 0.15, "isotope": "14N", "quadrupole_coupling_size_MHz": 2.57, "highest_NQR_line_MHz": 2.03}, "N15": {"Vzz_1e21_V_per_m2": 3.23, "asymmetry": 0.88, "isotope": "14N", "quadrupole_coupling_size_MHz": 1.6, "highest_NQR_line_MHz": 1.55}, "N16": {"Vzz_1e21_V_per_m2": -3.03, "asymmetry": 0.93, "isotope": "14N", "quadrupole_coupling_size_MHz": 1.5, "highest_NQR_line_MHz": 1.47}, "N17": {"Vzz_1e21_V_per_m2": 3.15, "asymmetry": 0.93, "isotope": "14N", "quadrupole_coupling_size_MHz": 1.56, "highest_NQR_line_MHz": 1.53}, "N18": {"Vzz_1e21_V_per_m2": 3.06, "asymmetry": 0.54, "isotope": "14N", "quadrupole_coupling_size_MHz": 1.51, "highest_NQR_line_MHz": 1.34}, "N19": {"Vzz_1e21_V_per_m2": -2.78, "asymmetry": 0.98, "isotope": "14N", "quadrupole_coupling_size_MHz": 1.38, "highest_NQR_line_MHz": 1.37}, "N20": {"Vzz_1e21_V_per_m2": -3.94, "asymmetry": 0.15, "isotope": "14N", "quadrupole_coupling_size_MHz": 1.95, "highest_NQR_line_MHz": 1.54}, "N21": {"Vzz_1e21_V_per_m2": 2.99, "asymmetry": 0.38, "isotope": "14N", "quadrupole_coupling_size_MHz": 1.48, "highest_NQR_line_MHz": 1.25}, "N22": {"Vzz_1e21_V_per_m2": -3.17, "asymmetry": 0.91, "isotope": "14N", "quadrupole_coupling_size_MHz": 1.57, "highest_NQR_line_MHz": 1.53}, "N23": {"Vzz_1e21_V_per_m2": -2.82, "asymmetry": 0.08, "isotope": "14N", "quadrupole_coupling_size_MHz": 1.4, "highest_NQR_line_MHz": 1.07}, "N24": {"Vzz_1e21_V_per_m2": -4.44, "asymmetry": 0.21, "isotope": "14N", "quadrupole_coupling_size_MHz": 2.2, "highest_NQR_line_MHz": 1.76}, "N25": {"Vzz_1e21_V_per_m2": -2.92, "asymmetry": 0.21, "isotope": "14N", "quadrupole_coupling_size_MHz": 1.44, "highest_NQR_line_MHz": 1.16}, "N26": {"Vzz_1e21_V_per_m2": -5.01, "asymmetry": 0.03, "isotope": "14N", "quadrupole_coupling_size_MHz": 2.48, "highest_NQR_line_MHz": 1.88}, "N27": {"Vzz_1e21_V_per_m2": -4.69, "asymmetry": 0.28, "isotope": "14N", "quadrupole_coupling_size_MHz": 2.32, "highest_NQR_line_MHz": 1.9}, "N28": {"Vzz_1e21_V_per_m2": -4.93, "asymmetry": 0.06, "isotope": "14N", "quadrupole_coupling_size_MHz": 2.44, "highest_NQR_line_MHz": 1.86}, "N29": {"Vzz_1e21_V_per_m2": 2.84, "asymmetry": 0.68, "isotope": "14N", "quadrupole_coupling_size_MHz": 1.4, "highest_NQR_line_MHz": 1.29}, "N30": {"Vzz_1e21_V_per_m2": -3.28, "asymmetry": 0.49, "isotope": "14N", "quadrupole_coupling_size_MHz": 1.62, "highest_NQR_line_MHz": 1.41}}}, "ground_state": {"method": "r²SCAN", "program": "dft", "energy_above_hull_meV_per_atom": 101, "magnetic_order": "antiferromagnetic"}, "notes_on_the_results": {"notes": ["By Löwdin's projections, Al2's p orbital along the axis of Vzz holds 0.36 electrons, and the two across it 0.47 each on average; Al3's p orbital along the axis of Vzz holds 0.40 electrons, and the two across it 0.45 each on average; Al4's p orbital along the axis of Vzz holds 0.37 electrons, and the two across it 0.45 each on average. These counts move charge from anions to cations, so they compare only between sites with like neighbours, and to about 0.03 electron. In our tests an imbalance of under 0.2 electron followed the gradient poorly.", "Where the asymmetry is near 1, Vzz's sign and axis say little.", "The remaining notes are on the crystal's structure and ground state.", "In r²SCAN, a gap as narrow as this crystal's is often half the real one, or less."]}, "run_times": {"this_property": ["r²SCAN single point with electric field gradients (114 atoms, 98 k-points, spin-polarised): 10 min on 32 vCPUs (AMD EPYC).", "r²SCAN single point (114 atoms, 98 k-points, spin-polarised): 22 min on 32 vCPUs (AMD EPYC).", "Together these used 17 vCPU-hours."]}}